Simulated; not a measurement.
{"formula": "Zr4NiZn3", "space_group": "P4/mmm", "property": "magnetic ground state among collinear orders", "method": {"name": "r²SCAN", "program": "dft", "known_error": "On metals of V to Ni other than oxides and halides in our tests, it told rightly whether a magnet has a net moment or is an antiferromagnet in 82 of 96, made strong magnets' net moments 14% too large on average, and gave moments to 13 of 22 that have no magnetic order. Its competing phases and elements may have used any of our builds. Put on one zero, their energies agreed within 0.13 meV per atom in nine of ten, but about one magnetic run in fifty ended in another state."}, "notes": ["The moments are spins alone, and a site's is that within a sphere whose radius is about 0.4 of its atom's shortest bond.", "A label such as Zr1 counts that element's sites, in the structure's order.", "Plain r²SCAN's moments in the antiferromagnetic metals that we tested were about right where the measured ones are large, but 1 to 2 μB too high where those are about 2 μB or less. Plain r²SCAN also gives moments, small or large, to many metals that have no magnetic order."], "caution": "Some of these results are doubtful; see the notes after them.", "values": {"magnetic_order": "antiferromagnetic", "kind_of_order_is_decided_in_this_method": true, "net_moment_μB_per_formula_unit": 0.0, "site_moments_μB": {"Zr1": [0.26, -0.26], "Ni": [0.53, -0.53]}, "list_of_orders": [{"order": "the ground state's order (spins opposed in none of the Ni–Ni pairs at 3.28 Å and all of the Zr1–Zr1 pairs at 10.15 Å)", "energy_meV_per_magnetic_atom": -5.4}, {"order": "parallel spins", "energy_meV_per_magnetic_atom": 0}, {"order": "spins opposed in all of the Ni–Ni pairs at 3.28 Å (no moment on Zr and 0.7 μB on Ni)", "energy_meV_per_magnetic_atom": 23}]}, "structure": {"cell": {"a": 3.287, "c": 13.235}, "sites": [["Zr", "2g", 0, 0, 0.1172], ["Zr", "2g", 0, 0, 0.3724], ["Ni", "1c", 0.5, 0.5, 0], ["Zn", "1d", 0.5, 0.5, 0.5], ["Zn", "2h", 0.5, 0.5, 0.2451]], "relaxed_in": "r²SCAN", "starting_structure": "a calculated one from the Alexandria database"}, "ground_state": {"method": "r²SCAN", "program": "dft", "energy_above_hull_meV_per_atom": 50}, "notes_on_the_results": {"notes": ["By their coarse meshes of k-points, the list's energies can be several meV off.", "Spins are parallel out to 13.15 Å, and opposed in all of the Ni–Ni pairs at 13.24 Å and in none at 13.55 Å. The spins form alternating (001) layers, 13.2 Å apart.", "This is the lowest state found from 14 collinear starts. The list's distances and energies, per Ni, are from rougher runs with fewer k-points, on the structure relaxed from parallel spins. With the two compared states relaxed and with the full k-points, this state lies 7.3 meV per Ni below parallel spins. The list leaves out further states, from +38 up."]}}